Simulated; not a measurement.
{"material": "amorphous In₄₄Sn₃₆Zn₂₀ oxide", "family": "amorphous oxide semiconductors", "design": {"base": "In", "second": "Zn", "second_percent": 20, "third": "Sn", "third_percent": 36, "fourth": null, "fourth_percent": 0}, "nominal_atomic_percent": {"In": 17.05, "O": 61.24, "Sn": 13.95, "Zn": 7.75}, "method": "The learned potential PET-MAD-S 1.6 cooled 6 melts of about 100 atoms (starting temperature 3400 to 4300 K) at 76 to 270 K/ps, with its pressure corrected to DFT's, to 45% of their starting temperature, and then to 300 K in a few ps. r²SCAN+rVV10 then relaxed each glass's atoms and volume at 0 K. Springs kept the hot anions from pairing. So fast a quench leaves more disorder than a real glass has, and the composition may really crystallise or unmix. VASP then calculated the cells in r²SCAN+rVV10 at one k-point, without spin. A cell counts as relaxed if no force is over 0.15 eV/Å. A learned potential proposes how the ions follow a strain or a field, and directions in which it slides are pinned. That can leave one cell's modulus a fifth too high. The moduli are Voigt's averages, an upper bound. Neighbours are counted within 1.32 times the cation's usual distance to its three nearest anions, and their means are over the cations. The mean bond length averages each kind of bond's median. The formation energy is from the elements' crystals and molecules, whose runs had their own cutoff and k-meshes, with no correction. The electrons' responses are plain r²SCAN's. ε∞ is from our DFT code, by perturbation theory on a 3×3×3 mesh, with the cells as VASP had relaxed them. The ions' part of κ is VASP's, with Born charges from a finite field at one k-point. The spectrum is VASP's, of independent electrons on a 3×3×3 mesh, with the empty bands raised by HSE06's shift. Tauc's line is fitted where α is 30,000 to 200,000 per cm, and no gap is given where it ends well below the cells' lowest transitions. The index is at 633 nm, from our DFT code's ε∞, with that spectrum's dispersion.", "check_against_measurements": {"summary": "Against measurements on dense films and bulk glasses of oxides and oxynitrides, this method's mean error, and its root-mean-square error in a change, were: density 1% low and 5% (45 cases); Young's modulus 18% low and 21% (29 cases); index 1% high and 3% (34 cases); dielectric constant κ 3% low and 37% (76 cases); Tauc gap 13% low and 23% (31 cases, and 1 with no value). Over amorphous materials of all sorts, they were 1% high and 2% for 50 bond lengths, and 1% high and 13% for 53 coordination numbers. No formation energy or thermal conductivity was compared. Those cases had ε∞ from VASP's finite field at one k-point, so the index and κ with our DFT code's ε∞ haven't been compared with measurements.", "properties": {"density": {"bar": "met", "least_change_taken_as_resolved": "12%"}, "Young's modulus": {"bar": "missed, with an error in a change of 21% (23% among films), against a bar of 11% and 64% for predicting no change", "least_change_taken_as_resolved": "26%"}, "refractive index": {"bar": "missed, with an error in a change of 4.1% among films, against a bar of 3.5% and 19% for predicting no change", "least_change_taken_as_resolved": "7%"}, "dielectric constant κ": {"bar": "missed, with an error in a change of 37% (45% among films), against a bar of 15% and 90% for predicting no change", "least_change_taken_as_resolved": "57%"}, "mean bond length": {"bar": "missed, with an error in a change of 2.7% among films, against a bar of 2% and 22% for predicting no change", "least_change_taken_as_resolved": "4%"}, "mean coordination number": {"bar": "missed, with an error in a change of 13% (15% among films), against a bar of 10% and 69% for predicting no change", "least_change_taken_as_resolved": "17%"}}}, "density_g_per_cm3": {"mean": 6.617, "standard_error": 0.049, "cells": 6}, "youngs_modulus_gpa": {"mean": 108.458, "standard_error": 4.769, "cells": 6}, "refractive_index": {"mean": 2.183, "standard_error": 0.006, "cells": 4}, "static_dielectric_constant": {"mean": 17.602, "standard_error": 1.656, "cells": 4}, "mean_coordination": {"mean": 5.498, "standard_error": 0.045, "cells": 6}, "mean_bond_length_angstrom": {"mean": 2.1, "standard_error": 0.003, "cells": 6}, "formation_energy_ev_per_atom": {"mean": -1.735, "standard_error": 0.006, "cells": 6}, "reuss_lower_bound_on_youngs_modulus_gpa": 96.24, "neighbours": {"In": {"O": {"number": 5.755, "median_distance_angstrom": 2.168}}, "O": {"In": {"number": 1.595, "median_distance_angstrom": 2.168}, "Sn": {"number": 1.31, "median_distance_angstrom": 2.062}, "Zn": {"number": 0.576, "median_distance_angstrom": 1.999}}, "Sn": {"O": {"number": 5.738, "median_distance_angstrom": 2.062}}, "Zn": {"O": {"number": 4.511, "median_distance_angstrom": 1.999}}}, "notes_on_the_results": {"remarks": ["1 of the 6 melts showed Bragg peaks at first, and ended amorphous only when cooled again, faster.", "HSE06's highest filled and lowest empty levels at Γ, which may be a defect's, lie 2.20, 1.91, 2.12, 2.09 eV apart in the cells. It puts the six levels on each side of the gap 1.15 eV further apart, on average, than r²SCAN does.", "No Tauc gap is given, since the fitted line ends below the cells' lowest transitions.", "The cells' own indices are 2.186, 2.186, 2.167, 2.195, and those cells' mean density is 6.648 g/cm³."]}, "run_times": ["r²SCAN response to a field in our DFT code, 4 runs (96 to 103 atoms): 25 to 30 s each on one H100."]}